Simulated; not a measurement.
{"formula": "AgGaSe2", "space_group": "I-42d", "property": "infrared spectrum", "method": {"name": "r²SCAN+rVV10, from the harmonic vibrations at Γ and the Born charges, with the response to a field in r²SCAN", "program": "dft", "known_error": "In our tests of r²SCAN on 200 measured infrared and Raman lines of 41 crystals, half of the frequencies were within 1.6% and nine in ten within 7%, soft ones worst, but no intensity was compared with a measurement."}, "notes": ["By symmetry, the optical modes are A1 + 3B1, seen in Raman spectra alone; 3B2 + 6E, seen in both Raman and infrared spectra; and 2A2, seen in neither.", "Only a few kinds of bond are examined in naming a mode's motion, so it may also stretch others.", "The lines are at their harmonic, transverse frequencies. Stability away from Γ wasn't calculated. Intensities are areas, averaged over directions and for a mole of the formula as it's written. A relative one has the largest as 100, and is null where symmetry forbids the line. Brackets give the direction of the field that is absorbed. Only the main shares of the kinetic energy are given.", "The remaining notes are on the crystal's structure and ground state.", "r²SCAN+rVV10 puts Cu's and Ag's filled d levels too high, so such a compound's gap is typically 0.6 to 1.1 eV too narrow, and can close."], "caution": "Some of these results are doubtful; see the notes after them.", "structure": {"cell": {"a": 5.989, "c": 10.916}, "sites": [["Ag", "4a", 0, 0, 0], ["Ga", "4b", 0, 0, 0.5], ["Se", "8d", 0.2813, 0.25, 0.125]], "relaxed_in": "r²SCAN+rVV10", "starting_structure": "a calculated one from the Open Quantum Materials Database"}, "values": {"infrared_active_lines": 9, "strongest_line_cm-1": 242, "its_intensity_km_per_mol": 354, "total_intensity_km_per_mol": 657, "highest_polar_longitudinal_frequency_cm-1": 268, "lines": [{"frequency_cm-1": 19, "symmetry": "E (⊥ c)", "relative_intensity": 0, "raman_active": true, "kinetic_energy": "Ag 64%, Se 31%"}, {"frequency_cm-1": 54, "symmetry": "B2 (∥ c)", "relative_intensity": 0, "raman_active": true, "kinetic_energy": "Ag 48%, Ga 29%, Se 22%"}, {"frequency_cm-1": 55, "symmetry": "B1", "relative_intensity": null, "raman_active": true, "kinetic_energy": "Ag 82%"}, {"frequency_cm-1": 81, "symmetry": "E (⊥ c)", "relative_intensity": 0, "raman_active": true, "kinetic_energy": "Ga 37%, Ag 32%, Se 31%"}, {"frequency_cm-1": 133, "symmetry": "E (⊥ c)", "relative_intensity": 8, "raman_active": true, "kinetic_energy": "Ag 40%, Se 32%, Ga 28%"}, {"frequency_cm-1": 151, "symmetry": "B2 (∥ c)", "relative_intensity": 17, "raman_active": true, "kinetic_energy": "Se 71%, Ag 19%"}, {"frequency_cm-1": 156, "symmetry": "B1", "relative_intensity": null, "raman_active": true, "kinetic_energy": "Se 48%, Ga 34%, Ag 18%"}, {"frequency_cm-1": 156, "symmetry": "A2", "relative_intensity": null, "raman_active": false, "kinetic_energy": "Se 100%"}, {"frequency_cm-1": 160, "symmetry": "E (⊥ c)", "relative_intensity": 9, "raman_active": true, "kinetic_energy": "Se 68%, Ag 31%"}, {"frequency_cm-1": 176, "symmetry": "A1", "relative_intensity": null, "raman_active": true, "kinetic_energy": "Se 100%"}, {"frequency_cm-1": 207, "symmetry": "A2", "relative_intensity": null, "raman_active": false, "kinetic_energy": "Se 100%", "motion": "stretches Ga–Se"}, {"frequency_cm-1": 238, "symmetry": "B1", "relative_intensity": null, "raman_active": true, "kinetic_energy": "Ga 59%, Se 41%", "motion": "stretches Ga–Se"}, {"frequency_cm-1": 242, "symmetry": "E (⊥ c)", "relative_intensity": 100, "raman_active": true, "kinetic_energy": "Ga 63%, Se 37%", "motion": "stretches Ga–Se"}, {"frequency_cm-1": 243, "symmetry": "B2 (∥ c)", "relative_intensity": 45, "raman_active": true, "kinetic_energy": "Se 60%, Ga 40%", "motion": "stretches Ga–Se"}, {"frequency_cm-1": 246, "symmetry": "E (⊥ c)", "relative_intensity": 6, "raman_active": true, "kinetic_energy": "Se 54%, Ga 46%", "motion": "stretches Ga–Se"}]}, "measured": ["The measured highest infrared-active phonon that isn't an LO mode is 252 cm⁻¹, by infrared spectroscopy (Camassel et al., Physical Review B, 1990).", "A measured frequency includes anharmonicity, which a harmonic one leaves out, and a mode that the measurement doesn't see can lie higher."], "ground_state": {"method": "r²SCAN+rVV10", "program": "dft", "energy_above_hull_meV_per_atom": 0, "magnetic_order": "none"}, "notes_on_the_results": {"notes": ["The Born charges, as means over directions and each element's atoms, are 1.17 for Ag, 2.71 for Ga and −1.94 for Se. A line's dipole needn't follow from the mean Born charges, since their principal values run from −2.80 to −1.30 for Se.", "The lowest vibration at Γ, at 19 cm⁻¹, is too near zero to tell whether the crystal would distort.", "The remaining notes are on the crystal's structure and ground state.", "The crystal's relaxation began in space group Cc with 8 atoms in the primitive cell, and ended within 0.03 Å of the higher symmetry of space group I-42d.", "An estimate puts this formula's other structure higher. It rests on a stored DFT result in the DFT code's r²SCAN+rVV10."]}, "run_times": {"this_property": ["r²SCAN+rVV10 finite-difference Γ-point phonons with their ground state (8 atoms, 120 k-points): 4.5 min on 16 vCPUs (Intel Xeon).", "r²SCAN DFPT permittivity and Born charges with their ground state (8 atoms, 120 k-points, further k-points of its own for the field's response): 81 s on 16 vCPUs (AMD EPYC).", "Together these used 94 vCPU-minutes."]}}